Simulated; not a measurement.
{"formula": "TiNb2Se2S4", "space_group": "R3m", "property": "band gap", "method": {"name": "HSE06, without phonons or spin–orbit coupling", "program": "dft", "known_error": "In our tests HSE06 left no gap in two magnets that are measured to have one of about 1 eV or more."}, "notes": ["The calculation keeps the crystal's symmetry, so it could miss a gap that needs orbitals or charges to order, or atoms to pair.", "Spin–orbit coupling, which is left out, can open a gap in a partly filled 4d or 5d shell.", "An atomic sphere holds only a third to three quarters of a 4d or 5d ion's spin.", "The remaining notes are on the crystal's structure and ground state.", "r²SCAN+rVV10 can give a metal moments that are too large, or that the real one lacks, and can choose the wrong order."], "caution": "The crystal's structure or ground state is in some doubt; see the notes after the results.", "structure": {"cell": {"a": 3.385, "c": 56.113}, "sites": [["Ti", "3a", 0, 0, 0], ["Nb", "3a", 0, 0, 0.2208], ["Nb", "3a", 0, 0, 0.7783], ["Se", "3a", 0, 0, 0.3044], ["Se", "3a", 0, 0, 0.3623], ["S", "3a", 0, 0, 0.0841], ["S", "3a", 0, 0, 0.1392], ["S", "3a", 0, 0, 0.86], ["S", "3a", 0, 0, 0.9151]], "relaxed_in": "r²SCAN+rVV10", "starting_structure": "a calculated one from the Alexandria database"}, "values": {"band_gap_eV": 0.0, "sizes_of_the_largest_moments_within_atomic_spheres_μB": {"Nb": 0.5}}, "ground_state": {"method": "r²SCAN+rVV10", "program": "dft", "energy_above_hull_meV_per_atom": 78, "band_gap_eV": 0.0, "magnetic_order": "ferromagnetic", "kind_of_order_is_decided_in_this_method": false}, "notes_on_the_results": {"notes": ["It isn't counted as a half-metal in HSE06: the minority spin has a gap of 0.47 eV, but the Fermi level lies at or beyond its upper edge.", "The remaining notes are on the crystal's structure and ground state.", "The crystal's relaxation began in space group P3m1 with 9 atoms in the primitive cell, and didn't keep that symmetry.", "The magnetic order is undecided, since the lowest states are too close to rank with confidence."]}, "run_times": {"this_property": ["HSE06 single point with band energies, 2 runs (9 atoms, 100 k-points, bands at 10 k-points, spin-polarised): 1.8 to 2.5 min each on 16 vCPUs (AMD EPYC).", "PBEsol+U single point, 4 runs (9 atoms, 21 k-points, spin-polarised): 8 to 12 s each on 4 vCPUs (AMD EPYC), summing to 38 s.", "PBEsol+U search for the lowest filling of the orbitals (9 atoms, 21 k-points, spin-polarised, light settings): 20 s on 4 vCPUs (AMD EPYC).", "Together these used 73 vCPU-minutes."]}}